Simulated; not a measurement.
{"formula": "CaMg5Ga2", "space_group": "Immm", "property": "electron–phonon coupling and superconductivity", "method": {"name": "Harmonic phonons and their coupling to the electrons by linear response in r²SCAN, without spin–orbit coupling, and then the isotropic Eliashberg equations, with an assumed μ* of 0.13, the conventional value (arXiv:cond-mat/9604124), which we take at the phonons' root mean square energy", "program": "dft", "known_error": "In our tests on 39 superconductors it gave 0.3 to 5.5 times the measured transition temperature, and typically 1.3 times, on 20 its λ was typically 1.5 times the value inferred from experiment, and a few metals that hardly superconduct, or don't, got transitions of up to 12 K."}, "notes": ["The mesh of phonons stands for a supercell 12 Å wide. The electrons' smearing of 0.4 eV, with which the phonons were calculated, can hide a weak charge-density wave. For the sums over the Fermi surface, the phonons and their coupling were interpolated onto a much denser mesh.", "With an eighth of the points on the mesh for the Fermi surface, λ comes out within 1%. The full mesh's density of states is within 3% of the converged one. The phonons' own mesh wasn't refined. At q = (0, 0.5, 0.5) and q = (0.5, 0.5, 0) in the reciprocal axes of the cell that is given, where a distortion would double the primitive cell, the phonons are merely interpolated, so an instability there could be missed.", "A transition temperature of zero means that none was found down to 0.1 K."], "values": {"electron_phonon_coupling_lambda": 0.31, "lambda_by_the_element_that_moves": {"Ca": 0.05, "Mg": 0.17, "Ga": 0.09}, "three_lowest_branches_share_of_lambda_percent": 27, "most_strongly_coupled_share_of_the_zone_that_gives_half_of_lambda_percent": 41, "superconducting_temperature_K": 0.0, "superconducting_temperature_at_other_mu_star_K": {"0.10": 0.1, "0.16": 0}, "superconducting_temperature_anisotropic_K": 0.0, "sommerfeld_coefficient_with_phonon_enhancement_mJ_per_K2_per_mol_of_formula_units": 8.7, "states_of_both_spins_at_fermi_level_per_eV_per_atom": 0.35, "plasma_energy_eV": 4.7, "root_mean_square_fermi_speed_1e6_m_per_s": 0.74, "coupling_weighted_logarithmic_mean_phonon_energy_meV": 16, "coupling_weighted_root_mean_square_phonon_energy_meV": 20, "lambda_times_mean_square_phonon_energy_meV2": 120, "phonon_energy_below_which_half_of_lambda_lies_meV": 17, "highest_phonon_energy_meV": 38}, "structure": {"cell": {"a": 4.372, "b": 8.253, "c": 10.214}, "sites": [["Ca", "2a", 0, 0, 0], ["Mg", "2d", 0.5, 0, 0.5], ["Mg", "8l", 0, 0.1816, 0.3405], ["Ga", "4j", 0.5, 0, 0.2309]], "relaxed_in": "r²SCAN", "starting_structure": "a calculated one from the Alexandria database"}, "ground_state": {"method": "r²SCAN", "program": "dft", "energy_above_hull_meV_per_atom": 13, "magnetic_order": "none"}, "run_times": {"this_property": ["r²SCAN single point, 2 runs (8 atoms): 8 s (72 k-points) and 20 s (540 k-points) on 4 vCPUs (Intel Xeon).", "r²SCAN relaxation (8 atoms, 288 k-points, 2 steps): 9 s on 16 vCPUs (Intel Xeon).", "r²SCAN DFPT electron–phonon coupling with its ground state, Boltzmann resistivity and Eliashberg equations (8 atoms, 432 k-points, 16-point q-mesh, 8,192-point fine k- and q-mesh): 62 min on 60 vCPUs (Intel Xeon).", "Together these used 62 vCPU-hours."]}}